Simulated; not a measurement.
{"formula": "LaTi2Al20", "space_group": "Fd-3m", "property": "magnetic order and moments", "units": {"net spin moment": "μB per formula unit"}, "notes": ["The measured volume is a single paper's, mostly at room temperature, and other papers' can differ from it by 1 or 2%.", "A hybrid's magnetic order is among a few collinear orders from r²SCAN's search.", "A ground state's net spin moment is of the spins alone.", "A ground state's magnetic order is among collinear orders.", "The starting structure is a measured one from the Crystallography Open Database, with 46 atoms in the primitive cell.", "Each ground state has the lowest of a few collinear magnetic orders, which needn't be the real crystal's.", "A method without structure_from relaxed the crystal itself. Its time sums all of its runs on this crystal, with any search of magnetic orders. A method with structure_from starts from that ground state, whose runs its time leaves out, and so does one with relaxed_again_from, which then relaxes the crystal by its own method. Runs on elements and free atoms, which many crystals share, are mostly left out too. Machines differ, so like runs' times can differ severalfold. K-points are counted before symmetry."], "calculated": {"the local density approximation": [{"method": "LDA", "program": "our DFT code", "values": {"magnetic order": "none", "net spin moment": 0.0}, "volume_above_measured_percent": -5.0, "vCPU_hours": 0.27, "longest_run": "Our DFT code, LDA single point (46 atoms, 16 k-points, spin-polarised): 35 s on 4 vCPUs (AMD EPYC)"}], "GGAs": [{"method": "AM05", "program": "VASP 6.6.1", "values": {"magnetic order": "none", "net spin moment": 0.0}, "volume_above_measured_percent": -3.0}, {"method": "BLYP", "program": "our DFT code", "values": {"magnetic order": "none", "net spin moment": 0.0}, "volume_above_measured_percent": 4.3, "vCPU_hours": 0.25, "longest_run": "Our DFT code, BLYP single point (46 atoms, 16 k-points, spin-polarised): 40 s on 4 vCPUs (AMD EPYC)"}, {"method": "PBE", "program": "our DFT code", "values": {"magnetic order": "none", "net spin moment": 0.0}, "volume_above_measured_percent": -0.3, "vCPU_hours": 0.38, "longest_run": "Our DFT code, PBE single point (46 atoms, 16 k-points, spin-polarised): 39 s on 4 vCPUs (AMD EPYC)"}, {"method": "PBEsol", "program": "our DFT code", "values": {"magnetic order": "none", "net spin moment": 0.0}, "volume_above_measured_percent": -2.6, "vCPU_hours": 0.28, "longest_run": "Our DFT code, PBEsol single point (46 atoms, 16 k-points, spin-polarised): 39 s on 4 vCPUs (AMD EPYC)"}, {"method": "revPBE", "program": "our DFT code", "values": {"magnetic order": "none", "net spin moment": 0.0}, "volume_above_measured_percent": 1.2, "vCPU_hours": 0.27, "longest_run": "Our DFT code, revPBE single point (46 atoms, 16 k-points, spin-polarised): 39 s on 4 vCPUs (AMD EPYC)"}, {"method": "RPBE", "program": "our DFT code", "values": {"magnetic order": "none", "net spin moment": 0.0}, "volume_above_measured_percent": 1.7, "vCPU_hours": 0.29, "longest_run": "Our DFT code, RPBE single point (46 atoms, 16 k-points, spin-polarised): 40 s on 4 vCPUs (AMD EPYC)"}], "GGAs with dispersion forces": [{"method": "BEEF-vdW", "program": "VASP 6.6.1", "values": {"magnetic order": "none", "net spin moment": 0.0}, "volume_above_measured_percent": -1.0}, {"method": "optB86b-vdW", "program": "VASP 6.6.1", "values": {"magnetic order": "none", "net spin moment": 0.0}, "volume_above_measured_percent": -1.1}, {"method": "optB88-vdW", "program": "VASP 6.6.1", "values": {"magnetic order": "none", "net spin moment": 0.0}, "volume_above_measured_percent": 0.1}, {"method": "PBE+D3", "program": "our DFT code", "values": {"magnetic order": "none", "net spin moment": 0.0}, "volume_above_measured_percent": -4.3, "vCPU_hours": 0.34, "longest_run": "Our DFT code, PBE+D3 single point (46 atoms, 16 k-points, spin-polarised): 39 s on 4 vCPUs (AMD EPYC)"}, {"method": "rev-vdW-DF2", "program": "VASP 6.6.1", "values": {"magnetic order": "none", "net spin moment": 0.0}, "volume_above_measured_percent": -1.0}, {"method": "revPBE+D3", "program": "our DFT code", "values": {"magnetic order": "none", "net spin moment": 0.0}, "volume_above_measured_percent": -6.3, "vCPU_hours": 0.26, "longest_run": "Our DFT code, revPBE+D3 single point (46 atoms, 16 k-points, spin-polarised): 39 s on 4 vCPUs (AMD EPYC)"}, {"method": "rVV10", "program": "VASP 6.6.1", "values": {"magnetic order": "none", "net spin moment": 0.0}, "volume_above_measured_percent": -0.5}, {"method": "vdW-DF-cx", "program": "VASP 6.6.1", "values": {"magnetic order": "none", "net spin moment": 0.0}, "volume_above_measured_percent": -1.6}, {"method": "vdW-DF2", "program": "VASP 6.6.1", "values": {"magnetic order": "none", "net spin moment": 0.0}, "volume_above_measured_percent": 3.6}, {"method": "vdW-DF3-opt2", "program": "VASP 6.6.1", "values": {"magnetic order": "none", "net spin moment": 0.0}, "volume_above_measured_percent": -1.3}], "meta-GGAs": [{"method": "LAK", "program": "VASP 6.6.1", "values": {"magnetic order": "none", "net spin moment": 0.0}, "volume_above_measured_percent": -1.8}, {"method": "MS2", "program": "VASP 6.6.1", "values": {"magnetic order": "none", "net spin moment": 0.0}, "volume_above_measured_percent": -2.5}, {"method": "revTPSS", "program": "VASP 6.6.1", "values": {"magnetic order": "none", "net spin moment": 0.0}, "volume_above_measured_percent": -2.6}, {"method": "r²SCAN", "program": "our DFT code", "values": {"magnetic order": "none", "net spin moment": 0.0}, "volume_above_measured_percent": -2.4, "vCPU_hours": 0.29, "longest_run": "Our DFT code, r²SCAN single point with band energies (46 atoms, 4×4×4 k-mesh, bands at 32 k-points): 21 s on 16 vCPUs (Intel Xeon)"}, {"method": "r²SCAN", "program": "VASP 6.6.1", "values": {"magnetic order": "none", "net spin moment": 0.0}, "volume_above_measured_percent": -2.6}, {"method": "r²SCAN+D3", "program": "our DFT code", "values": {"magnetic order": "none", "net spin moment": 0.0}, "volume_above_measured_percent": -4.1, "vCPU_hours": 0.34, "longest_run": "Our DFT code, r²SCAN+D3 single point (46 atoms, 16 k-points, spin-polarised): 18 s on 4 vCPUs (AMD EPYC)"}, {"method": "r²SCAN+D4", "program": "our DFT code", "values": {"magnetic order": "none", "net spin moment": 0.0}, "volume_above_measured_percent": -3.4, "vCPU_hours": 0.33, "longest_run": "Our DFT code, r²SCAN+D4 relaxation (46 atoms, 4×4×4 k-mesh, 4 steps): 19 s on 16 vCPUs (AMD EPYC)"}, {"method": "r²SCAN+rVV10", "program": "our DFT code", "values": {"magnetic order": "none", "net spin moment": 0.0}, "volume_above_measured_percent": -2.8, "vCPU_hours": 0.36, "longest_run": "Our DFT code, r²SCAN+rVV10 single point with band energies (46 atoms, 4×4×4 k-mesh, bands at 32 k-points): 26 s on 16 vCPUs (AMD EPYC)"}, {"method": "SCAN", "program": "VASP 6.6.1", "qualified_as": {"magnetic order": "undecided"}, "values": {"magnetic order": "ferromagnetic", "net spin moment": 0.21}, "volume_above_measured_percent": -2.6}], "hybrid functionals": [{"method": "B3LYP", "program": "our DFT code", "values": {"magnetic order": "none", "net spin moment": 0.0}, "volume_above_measured_percent": 1.5, "vCPU_hours": 8.0, "longest_run": "Our DFT code, B3LYP single point (46 atoms, 16 k-points, spin-polarised): 11 min on 16 vCPUs (Intel Xeon)"}, {"method": "HSE06", "program": "our DFT code", "values": {"magnetic order": "none", "net spin moment": 0.0}, "volume_above_measured_percent": -1.7, "vCPU_hours": 5.6, "longest_run": "Our DFT code, HSE06 single point (46 atoms, 16 k-points, spin-polarised): 7.2 min on 16 vCPUs (Intel Xeon)"}, {"method": "HSE06+D3", "program": "our DFT code", "values": {"magnetic order": "none", "net spin moment": 0.0}, "volume_above_measured_percent": -6.7, "vCPU_hours": 5.4, "longest_run": "Our DFT code, HSE06+D3 single point (46 atoms, 16 k-points, spin-polarised): 6.3 min on 16 vCPUs (AMD EPYC)"}, {"method": "HSEsol", "program": "our DFT code", "values": {"magnetic order": "none", "net spin moment": 0.0}, "volume_above_measured_percent": -3.3, "vCPU_hours": 6.1, "longest_run": "Our DFT code, HSEsol single point (46 atoms, 16 k-points, spin-polarised): 9.2 min on 16 vCPUs (Intel Xeon)"}, {"method": "PBE0", "program": "our DFT code", "values": {"magnetic order": "none", "net spin moment": 0.0}, "volume_above_measured_percent": -2.1, "vCPU_hours": 8.6, "longest_run": "Our DFT code, PBE0 single point (46 atoms, 16 k-points, spin-polarised): 11 min on 16 vCPUs (AMD EPYC)"}, {"method": "r²SCAN0", "program": "our DFT code", "values": {"magnetic order": "none", "net spin moment": 0.0}, "volume_above_measured_percent": -3.1, "vCPU_hours": 9.8, "longest_run": "Our DFT code, r²SCAN0 single point (46 atoms, 16 k-points, spin-polarised): 14 min on 16 vCPUs (Intel Xeon)"}, {"method": "r²SCANh", "program": "our DFT code", "values": {"magnetic order": "none", "net spin moment": 0.0}, "volume_above_measured_percent": -2.7, "vCPU_hours": 8.4, "longest_run": "Our DFT code, r²SCANh single point (46 atoms, 16 k-points, spin-polarised): 9.9 min on 16 vCPUs (Intel Xeon)"}]}, "without_a_value": [{"methods": ["OFR2 in VASP"], "why": "Our set-up doesn't run it."}]}